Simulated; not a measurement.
{"formula": "Cr5O2(PO4)2", "space_group": "P-1", "property": "band gap", "method": {"name": "HSE06, without phonons or spin–orbit coupling", "program": "dft", "known_error": "In our tests on 44 magnetic insulators of 3d metals, HSE06 missed the measured gap, mostly an edge of absorption, by 0.7 eV on average, and was usually too wide."}, "notes": ["Whether the gap is direct is judged in the zone of the magnetic cell, which is twice as large as the crystal's primitive cell and folds its bands.", "Excitations within a partly filled d shell can absorb light far below this gap.", "The remaining notes are on the crystal's structure and ground state.", "r²SCAN+U can choose the wrong magnetic order, or give one to a crystal that really has none."], "values": {"band_gap_eV": 3.65, "gap_type": "indirect", "least_direct_gap_eV": 3.71, "sizes_of_the_largest_moments_within_atomic_spheres_μB": {"Cr": 3.07}}, "structure": {"cell": {"a": 5.259, "b": 5.38, "c": 7.866, "alpha": 96.45, "beta": 90.85, "gamma": 109.64}, "sites": [["Cr", "1a", 0, 0, 0], ["Cr", "2i", 0.1158, 0.2546, 0.6316], ["Cr", "2i", 0.2885, 0.6343, 0.0418], ["P", "2i", 0.4468, 0.158, 0.2896], ["O", "2i", 0.0515, 0.3246, 0.8783], ["O", "2i", 0.1872, 0.1048, 0.3909], ["O", "2i", 0.3173, 0.6323, 0.6106], ["O", "2i", 0.3737, 0.2531, 0.1168], ["O", "2i", 0.4926, 0.0991, 0.7625]], "relaxed_in": "r²SCAN+U (U = 1 eV on Cr)", "starting_structure": "a calculated one from the Open Quantum Materials Database"}, "ground_state": {"method": "r²SCAN+U", "program": "dft", "energy_above_hull_meV_per_atom": 103, "band_gap_eV": 2.18, "magnetic_order": "antiferromagnetic"}, "run_times": {"this_property": ["HSE06 single point with band energies (34 atoms, 24 k-points, bands at 7 k-points, spin-polarised): 85 s on 16 vCPUs (AMD EPYC)."]}}